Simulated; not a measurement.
{"subject": "A step of wet etching: the Si–O bond of Si(CH₃)₃–OSiH₃, attacked in water by HF with acetic acid, with 3 further water molecules", "context": "The cluster is a free molecule that stands for one site of a low-k organosilicate, with no lattice to hold it. The etchant is met in HF diluted with acetic acid. Clusters and etchants are crossed systematically, so this needn't be a workable etch, and one step's rate isn't a film's etch rate.", "cluster_smiles": "C[Si:1](C)(C)[O:2][SiH3]", "etchant_smiles": "[FH:3].CC(O)=O", "numbered_atoms": "1 is the centre, 2 leaves it, and 3 or an atom like it attacks. Protons on N, O, S and halogens are free to move, so the names are of the starting forms.", "total_charge": 0, "method": {"search": "A learned potential (OrbMol-v2), with a correction for the solvent that we fitted to DFT, searched at random for the complexes, intermediates and saddles, with protons passing directly or by way of the other molecules. It kept only paths on which the named etchant breaks the named bond, though a water may bind the centre too, and which leave the cluster's other bonds whole. So an attack by another of the molecules, on another bond or on a capping group may be faster. Most of that search ran on a quicker network that we taught to copy the potential, which then refined the lowest. All structures are closed shells, so no path by way of radicals, or of the solid's own electrons and holes, was searched.", "structures_and_vibrations": "B3LYP-D4 in PySCF, in a C-PCM continuum of water with SMD's radii (but at least 2 Å for metals), then converged the lowest candidates, followed each saddle downhill to both its ends by relaxations in short steps, and gave the vibrations, by differences of its forces. Its basis is def2-SVP on H to F, and def2-TZVP on heavier atoms without the main groups' f functions, with diffuse functions on N, chalcogens and halogens. Every structure, vibration and energy here is from DFT or beyond. ", "energies": "Final energies are single points by PySCF, in the def2-TZVPD basis with density fitting, in SMD's continuum of water at 25 °C, with SMD18's radii for Br and I and at least 2 Å for each metal. Elements past Kr have def2's scalar-relativistic core potentials, and there is no other relativity, no spin–orbit coupling and no counterpoise correction. The second continuum is C-PCM, with 1.2 times the van der Waals radii (1.32 Å for H, and at least 2.4 Å for metals) and no surface tensions. The values in a vacuum are on the same structures. There most ions with two or more negative charges don't bind their last electrons, which only the basis holds in. CCSD(T) is a composite estimate of its basis limit in a vacuum, with ωB97M-V's solvation energy added: Hartree–Fock in quadruple zeta, MP2's correlation extrapolated from triple and quadruple zeta (both by PySCF), and Psi4's DLPNO-CCSD(T) less its local MP2 in triple zeta, with its normal cut-offs, but for a tight one on pairs and looser ones on triples. The bases are jun-cc-pV(n+d)Z for H, B to F and Al to Cl, cc-pwCVnZ for the d block, and aug-cc-pwCVnZ less its highest diffuse shell for the heavier p block, with core potentials from Cu on. The d block's outer cores and the heavier p block's d shells are correlated, and other cores are frozen. On 14 small reactions of ours, the local approximation was 0.014 eV (0.6% of their mean size) from canonical CCSD(T) on average, and at most 0.04 eV (3%), and bound every complex a little too weakly.", "charges_and_bond_orders": "Charges, Wiberg's bond orders (both in intrinsic atomic orbitals) and frontier levels are ωB97M-V's in SMD. Atoms are numbered by their lines in that point's own structure, and angles are in degrees.", "free_energies": "A free energy adds to each method's energy the zero-point and thermal terms of a rigid rotor and harmonic oscillator, with Grimme's free-rotor entropy for soft modes, at 1 mol/L. Each state is the lowest arrangement that was found for it, with no symmetry number or entropy of conformers, so values are for one bond. Changes of conformer and of hydrogen bonds, the moves of protons away from an intermediate's centre or within the reactants' and products' complexes, and a metal's uptake of water are all taken to be fast.", "barriers_and_rates": "The barrier is the largest rise in free energy along the path, from the separate reactants, their complex, or any intermediate that is reached before that rise's top. B3LYP-D4, with estimated thermal terms, judges which minima off the path are so reached. But where such a minimum seemed deep enough to raise the barrier, and its way in lay within about 30 kJ/mol of that top, ωB97M-V at 25 °C settles it for all methods. Every method's barrier is along the path that is lowest by ωB97M-V, which needn't be its own lowest. Rates are Eyring's, with no tunnelling or recrossing. The continuum is that of pure water at 25 °C at every temperature, which is a rough stand-in for a hot or concentrated bath, and its own entropy is counted in the energy. Bringing molecules together costs a gas's entropy here, so a barrier from the separate reactants probably grows too fast with temperature, by roughly 15 kJ/mol in 100 K, and these rates give no reliable activation energy."}, "known_errors": "These calculations missed their check against measurements, in every method. On 31 measured rates of molecules in water, ωB97M-V's barriers are 13 kJ/mol (17%) off on average, which is over a hundredfold in rate. It orders 49 of 53 clearly different pairs of molecules' rates rightly, but its differences are about as far off as the measured ones are large. Against 19 etch rates of Si, Ge and their compounds, each taken as one site's barrier, it's 27 kJ/mol (30%) off, and orders only 16 of 21 clear pairs rightly, so it doesn't predict selectivities. Its 22 activation energies are 30 kJ/mol (51%) too low on average. No molecule tested an oxidation, fluoride's attack on Si, or any bond of Si or Ge but Si–O, and nothing tested HfO₂, ZrO₂, a low-k film or any III–V compound but AlN. For Si–O bonds, ωB97M-V's barriers are 13 kJ/mol (19%) too high on average for four methylsiloxanes with H₃O⁺ and OH⁻, but 30 (30%) too low against six etch rates of silica. In our own tests, three new searches in place of the one, with an earlier and less thorough way of following them up, moved 102 barriers by 4 kJ/mol (6%) on average, 13 of them by over 10, and by at most 26. Converging and vibrating the structures again in a triple-zeta basis on every atom moved 21 smaller cases' barriers by 1.2 kJ/mol (1.4%) on average, and by at most 4. The forces leave out the grid's response. Adding it, on a finer grid, moved 34 structures' free energies by 0.3 kJ/mol on average (0.4% of a typical barrier), and by at most 3.", "separate_reactants": {"about": "The zero of every level is the cluster alone at 1 mol/L, and the etchant together with its waters at 1 mol/L, each in the continuum. That leaves out the coming together of C₂H₄O₂ and HF from a dilute bath, whose free energy is +5 kJ/mol by ωB97M-V at 1 mol/L, from three waters round each.", "cluster": {"centre": "Si2", "centre's_charge": 1.59, "centre's_neighbours": [{"atoms": "Si2–O5", "group": "O(Si), which leaves", "length_ang": 1.673, "bond_order": 0.7, "charge": -1.01, "hydrogen_bonds_accepted": 0}, {"atoms": "Si2–C1", "group": "CH₃", "length_ang": 1.865, "bond_order": 0.82, "charge": -0.92, "angle_from_the_leaving_atom": 108}, {"atoms": "Si2–C3", "group": "CH₃", "length_ang": 1.862, "bond_order": 0.84, "charge": -0.91, "angle_from_the_leaving_atom": 107}, {"atoms": "Si2–C4", "group": "CH₃", "length_ang": 1.865, "bond_order": 0.82, "charge": -0.92, "angle_from_the_leaving_atom": 108}], "highest_filled_eV": -10.222, "lowest_empty_eV": 1.002}, "etchant_with_its_waters": {"molecules": "C₂H₄O₂ + HF + 3 H₂O", "highest_filled_eV": -10.749}}, "mechanism": "direct: no adduct of the new group was found to lie on the path", "lowest_path_found": [{"point": "the reactants' complex", "molecules": "Si₂C₃H₁₂O + C₂H₄O₂ + HF + 3 H₂O", "free_energy_at_25_C_kJ_per_mol": {"ωB97M-V": 23.3, "PBE0-D3(BJ)": 21.3, "r²SCAN-D4": 21.3, "LC-ωPBE-D3(BJ)": 20.1, "ωB97M-V in C-PCM": 32.0}, "energy_without_thermal_terms_by_ωB97M-V_kJ_per_mol": -32.1, "centre": "Si2", "centre's_charge": 1.58, "centre's_neighbours": [{"atoms": "Si2–O5", "group": "O(Si), which leaves", "length_ang": 1.689, "bond_order": 0.68, "charge": -0.99, "hydrogen_bonds_accepted": 1}, {"atoms": "Si2–C1", "group": "CH₃", "length_ang": 1.86, "bond_order": 0.85, "charge": -0.9, "angle_from_the_leaving_atom": 106}, {"atoms": "Si2–C3", "group": "CH₃", "length_ang": 1.864, "bond_order": 0.84, "charge": -0.91, "angle_from_the_leaving_atom": 108}, {"atoms": "Si2–C4", "group": "CH₃", "length_ang": 1.861, "bond_order": 0.83, "charge": -0.91, "angle_from_the_leaving_atom": 108}]}, {"point": "saddle 1", "what": "Between the two ends of its descents, Si2–F7 forms, Si2–O5 breaks, H27 moves from F7 to O11 and H32 moves from O12 to O5.", "unstable_mode_per_cm": "141i", "that_mode_mostly_changes": ["Si2–F7", "F7–H27"], "free_energy_at_25_C_kJ_per_mol": {"ωB97M-V": 91.9, "PBE0-D3(BJ)": 98.0, "r²SCAN-D4": 92.0, "LC-ωPBE-D3(BJ)": 94.5, "ωB97M-V in C-PCM": 108.7}, "energy_without_thermal_terms_by_ωB97M-V_kJ_per_mol": 33.6, "centre": "Si2", "centre's_charge": 1.53, "centre's_neighbours": [{"atoms": "Si2–O5", "group": "O(Si), which leaves", "length_ang": 1.821, "bond_order": 0.49, "charge": -0.98, "hydrogen_bonds_accepted": 1}, {"atoms": "Si2–C1", "group": "CH₃", "length_ang": 1.88, "bond_order": 0.84, "charge": -0.87, "angle_from_the_leaving_atom": 94}, {"atoms": "Si2–C3", "group": "CH₃", "length_ang": 1.878, "bond_order": 0.84, "charge": -0.88, "angle_from_the_leaving_atom": 93}, {"atoms": "Si2–C4", "group": "CH₃", "length_ang": 1.874, "bond_order": 0.84, "charge": -0.89, "angle_from_the_leaving_atom": 98}, {"atoms": "Si2–F7", "group": "F", "length_ang": 2.175, "bond_order": 0.22, "charge": -0.67, "hydrogen_bonds_accepted": 1, "angle_from_the_leaving_atom": 175}], "other_changing_bonds": [{"atoms": "O5–H32", "length_ang": 1.511, "bond_order": 0.19}, {"atoms": "F7–H27", "length_ang": 1.361, "bond_order": 0.24}, {"atoms": "O11–H27", "length_ang": 1.063, "bond_order": 0.59}, {"atoms": "O12–H32", "length_ang": 1.036, "bond_order": 0.64}], "other_imaginary_modes_counted_as_real_per_cm": ["22i"]}, {"point": "the products' complex", "molecules": "SiC₃H₉F + C₂H₄O₂ + SiH₄O + 3 H₂O", "free_energy_at_25_C_kJ_per_mol": {"ωB97M-V": 12.1, "PBE0-D3(BJ)": 16.0, "r²SCAN-D4": 14.5, "LC-ωPBE-D3(BJ)": 16.0, "ωB97M-V in C-PCM": 22.2}, "energy_without_thermal_terms_by_ωB97M-V_kJ_per_mol": -42.2, "centre": "Si2", "centre's_charge": 1.65, "centre's_neighbours": [{"atoms": "Si2–O5", "group": "OH(Si), which leaves", "length_ang": 4.452, "bond_order": 0, "charge": -0.91, "hydrogen_bonds_accepted": 1}, {"atoms": "Si2–C1", "group": "CH₃", "length_ang": 1.855, "bond_order": 0.84, "charge": -0.91}, {"atoms": "Si2–C3", "group": "CH₃", "length_ang": 1.855, "bond_order": 0.84, "charge": -0.91}, {"atoms": "Si2–C4", "group": "CH₃", "length_ang": 1.856, "bond_order": 0.84, "charge": -0.92}, {"atoms": "Si2–F7", "group": "F", "length_ang": 1.663, "bond_order": 0.58, "charge": -0.58, "hydrogen_bonds_accepted": 1}], "imaginary_modes_counted_as_real_per_cm": ["9i"]}], "barrier": {"at_25_C_kJ_per_mol": {"ωB97M-V": 91.9, "PBE0-D3(BJ)": 98.0, "r²SCAN-D4": 92.0, "LC-ωPBE-D3(BJ)": 94.5, "ωB97M-V in C-PCM": 108.7}, "range_over_the_methods_kJ_per_mol": 16.8, "that_range_as_percent_of_ωB97M-V's_barrier": 18, "by_ωB97M-V_it_runs": "from the separate reactants to saddle 1", "its_parts_by_ωB97M-V_kJ_per_mol": {"energy_in_a_vacuum": 83.2, "the_continuum": -49.6, "zero_point_energy": 3.5, "thermal_enthalpy": 1.3, "minus_T_times_entropy": 53.6}, "the_same_rise_by_the_structures'_B3LYP-D4_kJ_per_mol": 101.0}, "rates": [{"celsius": 25, "barrier_by_ωB97M-V_kJ_per_mol": 91.9, "log10_of_the_rate_per_second_with_1_mol_per_L_of_etchant_with_its_parts_together": {"ωB97M-V": -3.3, "PBE0-D3(BJ)": -4.4, "r²SCAN-D4": -3.3, "LC-ωPBE-D3(BJ)": -3.8, "ωB97M-V in C-PCM": -6.2}}, {"celsius": 80, "barrier_by_ωB97M-V_kJ_per_mol": 102.4, "log10_of_the_rate_per_second_with_1_mol_per_L_of_etchant_with_its_parts_together": {"ωB97M-V": -2.3, "PBE0-D3(BJ)": -3.2, "r²SCAN-D4": -2.3, "LC-ωPBE-D3(BJ)": -2.7, "ωB97M-V in C-PCM": -4.8}}], "net_reaction": {"about": "That bond's reaction with the neutral reagent, between separate molecules in the continuum with no explicit water, each at 1 mol/L but for water, which is pure. Against eight measured equilibria, ωB97M-V's net reactions are 28 kJ/mol (109%) too favourable for the four in which HF replaces a borate's OH, and 6 (47%) off on average for the rest. Against the NBS tables (Wagman et al., J. Phys. Chem. Ref. Data 11, Suppl. 2, 1982), ωB97M-V in SMD hydrates a lone HF 14 kJ/mol (43%) too weakly, and a water 4 kJ/mol (16%) too strongly, which by itself makes the side with HF too high.", "smiles": "C[Si](C)(C)O[SiH3] + F >> C[Si](C)(C)F + O[SiH3]", "free_energy_at_25_C_kJ_per_mol": {"ωB97M-V": -36.6, "PBE0-D3(BJ)": -34.0, "r²SCAN-D4": -38.8, "LC-ωPBE-D3(BJ)": -33.3, "CCSD(T)": -33.9, "ωB97M-V in C-PCM": -33.4}, "energy_without_thermal_terms_by_ωB97M-V_kJ_per_mol": -31.1}, "other_saddles_or_held_points": {"about": "These are the structures' own B3LYP-D4 energies, with no thermal terms, above the reactants' complex. None is on the paths above.", "list": [{"between": ["the reactants' complex", "an adduct"], "is_a_saddle": true, "energy_kJ_per_mol": 80.5, "changing_bonds_ang": ["Si–F 1.96", "F–H 1.48", "O–H 1.02", "O–H 1.26", "O–H 1.16"]}]}, "starts_in_the_search": 8056, "series": ["Si–OSiH₃, with OH or CH₃ on the centre, in which what changes is the number of CH₃ groups on the centre", "Si–OSiH₃, with F or CH₃ on the centre, in which what changes is the number of CH₃ groups on the centre", "Si–OSiH₃, with OSiH₃ or CH₃ on the centre, in which what changes is the number of CH₃ groups on the centre", "Si(CH₃)₂R–OSiH₃, in which what changes is the group R on the centre", "Si(CH₃)₃–OSiH₃ with each etchant"], "structures_ang": {"the separate cluster": ["C 0.764 1.252 1.228", "Si 0.421 -0.185 0.090", "C 1.201 -1.754 0.718", "C 0.972 0.202 -1.650", "O -1.230 -0.450 0.065", "Si -2.669 0.259 -0.264", "H 1.847 1.455 1.278", "H 0.409 1.042 2.251", "H 0.264 2.168 0.873", "H 2.298 -1.651 0.758", "H 0.963 -2.605 0.058", "H 0.844 -1.995 1.733", "H 0.472 1.108 -2.032", "H 0.740 -0.631 -2.334", "H 2.061 0.376 -1.682", "H -2.909 1.408 0.646", "H -3.740 -0.747 -0.069", "H -2.708 0.747 -1.667"], "the reactants' complex": ["C 1.242 -2.233 -1.644", "Si 0.119 -1.972 -0.184", "C -0.500 -3.589 0.507", "C 0.935 -0.944 1.135", "O -1.220 -1.118 -0.759", "Si -2.742 -0.794 -0.202", "F 2.979 1.318 -1.423", "C -1.785 2.165 2.518", "C -0.600 2.257 1.603", "O 0.548 2.378 2.236", "O -0.694 2.207 0.377", "O 2.834 2.509 0.993", "O 0.767 2.005 -1.880", "O -0.738 0.193 -3.160", "H 0.724 -2.772 -2.454", "H 2.118 -2.831 -1.341", "H 1.608 -1.274 -2.043", "H -1.018 -4.181 -0.266", "H -1.201 -3.425 1.343", "H 0.343 -4.190 0.889", "H 1.795 -1.485 1.564", "H 1.300 0.008 0.721", "H 0.233 -0.717 1.953", "H -2.722 -0.580 1.263", "H -3.643 -1.933 -0.510", "H -3.233 0.420 -0.891", "H 1.964 1.599 -1.660", "H -1.745 1.197 3.044", "H -1.739 2.958 3.280", "H -2.719 2.231 1.949", "H 1.360 2.417 1.628", "H 2.951 2.060 0.124", "H 3.094 3.430 0.840", "H 0.302 2.091 -1.008", "H 0.243 1.336 -2.404", "H -0.234 -0.376 -3.762", "H -0.926 -0.368 -2.375"], "saddle 1": ["C 0.562 -0.825 0.907", "Si 1.117 -0.556 -0.869", "C 0.015 0.151 -2.215", "C 2.666 -1.461 -1.409", "O 1.884 1.059 -0.522", "Si 3.221 1.825 -1.088", "F 0.034 -2.407 -1.228", "C -3.998 -2.175 1.076", "C -2.859 -1.882 0.139", "O -2.737 -0.801 -0.447", "O -1.996 -2.858 0.011", "O 0.227 2.505 0.763", "O 0.811 2.109 3.253", "O -2.207 1.769 0.426", "H -0.450 -0.427 1.071", "H 0.549 -1.892 1.167", "H 1.243 -0.306 1.598", "H -0.657 0.912 -1.788", "H 0.654 0.667 -2.951", "H -0.592 -0.597 -2.739", "H 3.417 -1.441 -0.602", "H 2.468 -2.509 -1.670", "H 3.117 -0.972 -2.290", "H 3.158 3.241 -0.645", "H 4.465 1.213 -0.555", "H 3.285 1.789 -2.572", "H -1.136 -2.605 -0.561", "H -4.358 -3.205 0.942", "H -3.622 -2.087 2.109", "H -4.814 -1.458 0.931", "H 0.134 2.430 3.871", "H 0.895 1.923 0.225", "H -0.731 2.178 0.589", "H 0.430 2.360 1.750", "H 0.855 1.150 3.407", "H -2.662 2.337 -0.215", "H -2.389 0.847 0.130"], "the products' complex": ["C 0.152 1.427 -1.858", "Si -0.582 2.077 -0.283", "C 0.640 2.166 1.110", "C -1.511 3.666 -0.527", "O 2.288 -1.222 0.552", "Si 3.456 -0.500 -0.367", "F -1.718 0.958 0.189", "C -0.177 -2.224 -2.527", "C -0.758 -2.251 -1.146", "O -0.109 -2.044 -0.120", "O -2.046 -2.527 -1.099", "O 1.140 -0.993 3.070", "O -1.558 -0.570 2.582", "O -2.868 -2.612 1.371", "H 0.931 2.118 -2.221", "H 0.614 0.442 -1.703", "H -0.615 1.331 -2.644", "H 0.148 2.462 2.050", "H 1.135 1.195 1.264", "H 1.417 2.913 0.879", "H -0.815 4.460 -0.845", "H -1.995 3.991 0.408", "H -2.285 3.559 -1.304", "H 3.566 -1.166 -1.690", "H 4.729 -0.637 0.379", "H 3.175 0.941 -0.584", "H -2.378 -2.547 -0.134", "H -0.316 -3.210 -2.996", "H -0.718 -1.487 -3.138", "H 0.889 -1.972 -2.490", "H 1.425 -1.515 0.147", "H 1.632 -1.009 2.216", "H 1.498 -0.231 3.548", "H -0.596 -0.728 2.741", "H -1.587 0.045 1.828", "H -2.390 -1.894 1.868", "H -3.812 -2.412 1.473"]}, "run_times": ["search by a learned potential (OrbMol-v2) plus a model of solvation (37 atoms): 1,274 s on 32 vCPUs (Intel Xeon).", "convergence of saddles, with the descents to their ends, by B3LYP-D4 in C-PCM water, in PySCF, 3 runs (37 atoms): 1,422 to 2,557 s each on 16 vCPUs (AMD EPYC).", "relaxation of the lowest candidates by B3LYP-D4 in C-PCM water, in PySCF, 3 runs (37 atoms): 370 to 939 s each on 16 vCPUs (AMD EPYC).", "vibrations by B3LYP-D4 in C-PCM water, in PySCF, 4 runs (37 atoms): 1,228 to 1,527 s each on 32 vCPUs (AMD EPYC, Intel Xeon).", "def2-TZVPD single points in PySCF, in four functionals in SMD water, and in ωB97M-V also in C-PCM and a vacuum, 6 runs (37 atoms): 969 to 1,295 s each on 8 vCPUs (AMD EPYC, Intel Xeon).", "search by a learned potential (OrbMol-v2) plus a model of solvation, 4 runs (14 to 19 atoms): 19 to 799 s each on 16 vCPUs (AMD EPYC, Intel Xeon).", "relaxation of the lowest candidates by B3LYP-D4 in C-PCM water, in PySCF, 6 runs (2 to 19 atoms): 12 to 288 s each on 4 vCPUs (AMD EPYC, Intel Xeon).", "vibrations by B3LYP-D4 in C-PCM water, in PySCF, 3 runs (18 to 19 atoms): 165 to 224 s each on 16 vCPUs (AMD EPYC).", "def2-TZVPD single points in PySCF, in four functionals in SMD water, and in ωB97M-V also in C-PCM and a vacuum, 6 runs (2 to 19 atoms): 11 to 358 s each on 4 vCPUs (AMD EPYC).", "search by a learned potential (OrbMol-v2) plus a model of solvation, 2 runs (2 to 6 atoms): 11 to 18 s each on 4 vCPUs (AMD EPYC).", "vibrations by B3LYP-D4 in C-PCM water, in PySCF, 3 runs (2 to 14 atoms): 7 to 202 s each on 4 vCPUs (AMD EPYC)."]}